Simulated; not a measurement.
{"formula": "ZrTiSb", "space_group": "I4/mmm", "property": "magnetic moments under pressure", "method": {"name": "r²SCAN, from cells of slightly less and more volume with the shape and atoms relaxed, at 0 K", "program": "dft", "known_error": "In our tests of r²SCAN on three strongly magnetic metals, the net moment's fall with pressure was within 12% of the measured one in two of them, but three times too small in YFe₂, and in 29 crystals whose d ln m/d ln V was 1 or more, another meta-GGA found no magnetic order in half, and typically differed by a factor of two in the rest."}, "notes": ["The values leave out spin–orbit coupling."], "caution": "The crystal's structure or ground state is in some doubt; see the notes after the results.", "structure": {"cell": {"a": 4.001, "c": 15.495}, "sites": [["Zr", "4e", 0, 0, 0.1775], ["Ti", "4c", 0, 0.5, 0], ["Sb", "4e", 0, 0, 0.3688]], "relaxed_in": "r²SCAN", "starting_structure": "a calculated one from the Open Quantum Materials Database"}, "values": {"log_moment_slope_with_log_volume": 3.53, "hydrostatic_bulk_modulus_GPa": 118}, "ground_state": {"method": "r²SCAN", "program": "dft", "energy_above_hull_meV_per_atom": 0, "magnetic_order": "antiferromagnetic"}, "notes_on_the_results": {"notes": ["With 2% less and more volume (steps of 0.02 in ln V), and the shape and atoms relaxed, in the same magnetic order, the pressure changes by +2.46 and −2.26 GPa, which is a bulk modulus of 118 GPa. Each 1% of volume changes a by 0.38% and c by 0.24%.", "The integral of the spin density's size, which is 0.24 μB per atom, changes by −7.36% when squeezed and by +6.76% when stretched, so d ln m/d ln V is 3.53.", "The remaining notes are on the crystal's structure and ground state.", "Only some starts reach its moments, and DFT often gives such a metal moments that the real one lacks, so this one's may not be real.", "In its magnetic order, a distortion strains the crystal by up to 0.5% and shifts atoms by up to 0.02 Å, which is averaged out in the structure that is given."]}, "run_times": {"this_property": ["r²SCAN relaxation in a fixed cell, 7 runs (12 atoms, 392 k-points, spin-polarised): from 65 s (2 steps) to 2.3 min (4 steps) on 16 vCPUs (AMD EPYC), summing to 10 min."]}}